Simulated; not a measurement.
{"formula": "Sc4RuPt3", "space_group": "P4/mmm", "property": "plasma frequency and Fermi velocity", "method": {"name": "r²SCAN", "program": "The DFT code and BoltzTraP2 26.3.1", "known_error": "In our tests on 28 metals, its plasma frequencies missed the measured ones by 13% in the median and were mostly too high, most of all in the magnets Fe and FeSn, at 1.7 and 2.6 times the measured."}, "notes": ["BoltzTraP2 interpolated the bands from 900 irreducible k-points. The sums over the Fermi surface are at 300 K, without spin–orbit coupling. The plasma frequency is Drude's, unscreened. All electrons are taken to have one mean free path λ, which isn't calculated. Correlations that make electrons heavier are left out."], "structure": {"cell": {"a": 3.278, "c": 12.878}, "sites": [["Sc", "2g", 0, 0, 0.1186], ["Sc", "2g", 0, 0, 0.3731], ["Ru", "1c", 0.5, 0.5, 0], ["Pt", "1d", 0.5, 0.5, 0.5], ["Pt", "2h", 0.5, 0.5, 0.2486]], "relaxed_in": "r²SCAN", "starting_structure": "a calculated one from the Alexandria database"}, "values": {"plasma_frequency_eV": 5.83, "rms_fermi_velocity_1e5_m_per_s": 7.11, "resistivity_times_mean_free_path_1e-16_ohm_m2": 10.8, "lowest_plasma_frequency_eV": 5.58, "highest_plasma_frequency_eV": 6.3, "resistivity_times_mean_free_path_along_best_axis_1e-16_ohm_m2": 8.92, "resistivity_times_mean_free_path_along_worst_axis_1e-16_ohm_m2": 12.0}, "ground_state": {"method": "r²SCAN", "program": "dft", "energy_above_hull_meV_per_atom": 16, "magnetic_order": "none"}, "notes_on_the_results": {"notes": ["The plasma frequency is 5.58 eV in the ab plane and 6.30 along c, with a root mean square of 5.83. On their own k-mesh, these sums have 0.44 states per eV and atom at the Fermi level.", "The resistivity times λ is 12.0 × 10⁻¹⁶ Ω m² in the ab plane and 8.92 along c, with a harmonic mean of 10.8."]}, "run_times": {"this_property": ["r²SCAN single point with band energies, 2 runs (8 atoms, 324 k-points): 14 s (bands at 70 k-points) and 18 s (bands at 162 k-points) on 4 vCPUs (AMD EPYC).", "r²SCAN single point with band energies, 5 runs (8 atoms, 324 k-points): from 9 s (bands at 360 k-points) to 17 s (bands at 900 k-points) on 16 vCPUs (AMD EPYC), summing to 61 s.", "BoltzTraP2, band interpolation and Boltzmann transport, 4 runs (8 atoms, 7 bands): from 14 s (360 irreducible k-points) to 20 s (900 irreducible k-points) on 4 vCPUs (AMD EPYC), summing to 69 s.", "Together these used 23 vCPU-minutes."]}}